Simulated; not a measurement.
{"formula": "Sr6PdAu2", "space_group": "Pnnm", "property": "Bader charges", "method": {"name": "r²SCAN, with Bader's analysis of the density", "program": "our DFT code", "known_error": "In our tests on over 100 crystals, our DFT code's and VASP's mean charges of an element differed by 0.01 e in the median, and by about 0.3 e at most, in perchlorates, where our DFT code's match a calculation with all the electrons."}, "notes": ["Sites are numbered by element in the order of the structure's list, and are given only where an element's atoms differ by 0.05 e or more.", "A Bader charge is not an oxidation state: in a salt it's usually smaller, and in an alloy it also counts how the atoms share the space.", "Our own script averages the atoms' charges, and gives any maximum of the density on a bond between two like atoms of a non-metal or metalloid to those atoms.", "Electrons between the atoms, as in an electride, count as an atom's unless the density has a maximum there.", "The values leave out spin–orbit coupling."], "structure": {"cell": {"a": 7.247, "b": 7.706, "c": 13.226}, "sites": [["Sr", "4g", 0.2289, 0.3298, 0], ["Sr", "8h", 0.2406, 0.8354, 0.1619], ["Pd", "2a", 0, 0, 0], ["Au", "4f", 0, 0.5, 0.1763]], "relaxed_in": "r²SCAN", "starting_structure": "a calculated one from the Alexandria database"}, "values": {"mean_charges_e": {"Sr": 1.08, "Pd": -2.23, "Au": -2.14}, "charges_of_unlike_sites_e": {"Sr1": 1.05, "Sr2": 1.1}, "mean_basin_volumes_Å3": {"Sr": 32.4, "Pd": 54.8, "Au": 60.1}}, "ground_state": {"method": "r²SCAN", "program": "our DFT code", "energy_above_hull_meV_per_atom": 16, "magnetic_order": "none"}, "run_times": {"this_property": ["Our DFT code, r²SCAN single point with Bader charges (18 atoms, 120 k-points): 30 s on 16 vCPUs (AMD EPYC)."]}}